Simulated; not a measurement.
{"formula": "YMg11", "space_group": "I4_1/amd", "property": "relaxed structure and formation energy", "method": {"name": "r²SCAN", "program": "dft", "known_error": "On alloys and other crystals with few anions or none in our tests, it missed measured formation enthalpies by 0.05 eV per atom and volumes by 1.5% on average. Its competing phases and elements may have used any of our builds. Put on one zero, their energies agreed within 0.13 meV per atom in nine of ten, but about one magnetic run in fifty ended in another state."}, "notes": ["A learned potential took the relaxation's first steps, and DFT finished it. No distortion of lower symmetry was looked for, except any that an order of spins or orbitals brings, so the crystal may be unstable against one.", "The hull is built from a list of measured and predicted phases of these elements, in the same method. Most of those were relaxed by a learned potential and then loosely by DFT, which in a few left the potential's cell as it was.", "In our tests the cohesive energies of 22 transition metals missed by 0.4 eV per atom on average, and a compound carries its elements' errors in proportion.", "The states at the Fermi level are averaged over about 0.1 eV.", "A label such as Mg1 counts that element's sites, in the structure's order.", "The formation energy is relative to hcp Y (ferromagnetic in r²SCAN, unlike the real metal; the moments lower that metal by about 40 meV per Y atom) and hcp Mg.", "Our list of phases has no other structure of this formula, so none was compared."], "values": {"formation_energy_eV_per_atom": 0.018, "energy_above_hull_meV_per_atom": 52, "cohesive_energy_eV_per_atom": 1.89, "band_gap_eV": 0.0, "states_at_fermi_level_per_eV_per_atom": 0.36, "unenhanced_sommerfeld_coefficient_mJ_per_K2_per_mol_of_atoms": 0.85, "density_g_per_cm3": 2.07, "volume_Å3_per_atom": 23.84, "magnetic_order": "none", "dimensions_of_bonding": 3, "is_polar": false, "nearest_neighbours_Å": {"Mg–Mg": 2.95, "Y–Mg": 3.7}, "neighbours": {"Y": "22 Mg at 3.70 to 4.21 Å", "Mg1": "12 Mg (4 at 3.18 and 8 at 3.26 Å) and 2 Y at 3.89 Å", "Mg2": "10 Mg (4 at 2.97, 4 at 2.98 and 2 at 3.18 Å) and 2 Y at 4.21 Å", "Mg3": "10 Mg at 2.95 to 3.41 Å and 2 Y at 3.70 and 3.91 Å"}, "lowest_mixture_of_other_formulas": [{"formula": "Mg", "share_of_atoms": 0.625}, {"formula": "Y2Mg7", "space_group": "Cmcm", "share_of_atoms": 0.375, "formation_energy_eV_per_atom": -0.092, "structure_is_by_analogy": true}], "energy_above_that_mixture_meV_per_atom": 52}, "structure": {"origin_choice": 2, "cell": {"a": 12.13, "c": 7.776}, "sites": [["Y", "4a", 0, 0.75, 0.125], ["Mg", "4b", 0, 0.25, 0.375], ["Mg", "8d", 0, 0, 0.5], ["Mg", "32i", 0.1216, 0.0469, 0.1753]], "relaxed_in": "r²SCAN", "before_relaxation": {"source": "a calculated one from the Alexandria database", "space_group": "I4_1/amd", "origin_choice": 2, "cell": {"a": 12.125, "c": 7.876}, "sites": [["Y", "4a", 0, 0.75, 0.125], ["Mg", "4b", 0, 0.25, 0.375], ["Mg", "8d", 0, 0, 0.5], ["Mg", "32i", 0.1214, 0.0456, 0.1746]]}}, "notes_on_the_results": {"notes": ["The relaxed crystal is itself among the listed phases, one from Alexandria.", "No lower state came from starting with parallel or opposed spins."]}, "run_times": {"relaxation_and_ground_state": ["The learned potential PET-MAD, first guess at the structure, which DFT may not use (24 atoms): 12 s on 4 vCPUs (Intel Xeon).", "r²SCAN single point, 3 runs (24 atoms): from 21 s (81 k-points, light settings) to 33 s (3×3×3 k-mesh, spin-polarised) on 4 vCPUs (Intel Xeon), summing to 83 s.", "r²SCAN single point, 5 runs: from 8 s (24 atoms, 81 k-points, spin-polarised, light settings) to 21 s (48 atoms, 48 k-points, spin-polarised, light settings) on 16 vCPUs, summing to 69 s.", "r²SCAN relaxation, 2 runs (24 atoms, 4 steps): 7 s (81 k-points) and 23 s (160 k-points) on 16 vCPUs.", "r²SCAN single point with band energies (24 atoms, 96 k-points, bands at 50 k-points): 21 s on 16 vCPUs (Intel Xeon).", "Together these used 38 vCPU-minutes."]}}